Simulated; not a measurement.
{"formula": "CaCo3V4O12", "space_group": "P1", "property": "lattice thermal conductivity", "of": {"temperature_K": 300}, "method": {"name": "the phonons' Boltzmann equation with three-phonon, four-phonon and isotope scattering but none by spins, and wave-like tunnelling between branches, on forces from r²SCAN+U", "program": "The DFT code, phono3py 4.13 and FourPhonon 1.3, with our own scripts for the force constants", "known_error": "Our test against measurement left out runs that failed such a check."}, "notes": ["The forces are those of the antiferromagnetic state that was calculated, at 0 K. Heat that the spins carry is left out, and so is their scattering of phonons. That scattering would lower the lattice's part, above all where the spins are disordered. In our test at 300 K, MnF₂, MnO and MnTe, and NiO and Fe₂O₃ with a U, came out at 0.7 to 1.4 times their measured conductivities, but Cr₂O₃ at 3.4 times.", "An element's sites are numbered in the order in which the structure lists them.", "Wavevectors q are in the reciprocal axes of the conventional cell.", "The remaining notes are on the crystal's structure and ground state.", "In our tests on oxides, the gap in r²SCAN with a U missed measured ones by 0.5 eV on average, and was about as often too wide as too narrow.", "r²SCAN+U can choose the wrong magnetic order, or give one to a crystal that really has none.", "With a U, an order of the d orbitals can distort a crystal far more than it really does."], "caution": "Some of these results are doubtful; see the notes after them.", "values": {"conductivity_W_per_m_K": null}, "structure": {"cell": {"a": 6.353, "b": 6.369, "c": 6.372, "alpha": 109.49, "beta": 109.49, "gamma": 109.25}, "sites": [["Ca", "1a", 0, 0, 0], ["Co", "1a", 0.4522, 0.5022, 0.9561], ["Co", "1a", 0.4961, 0.9592, 0.4531], ["Co", "1a", 0.9979, 0.4905, 0.4939], ["V", "1a", 0.4949, 0.0033, 0.9861], ["V", "1a", 0.5013, 0.4999, 0.491], ["V", "1a", 0.9801, 0.4861, 0.9834], ["V", "1a", 0.9968, 0.9899, 0.4912], ["O", "1a", 0.1049, 0.8163, 0.3046], ["O", "1a", 0.1885, 0.6851, 0.8757], ["O", "1a", 0.2047, 0.3054, 0.4995], ["O", "1a", 0.295, 0.4993, 0.1893], ["O", "1a", 0.297, 0.1155, 0.8239], ["O", "1a", 0.4763, 0.1795, 0.2919], ["O", "1a", 0.5165, 0.8148, 0.6978], ["O", "1a", 0.6909, 0.8859, 0.1879], ["O", "1a", 0.7114, 0.5189, 0.8253], ["O", "1a", 0.8069, 0.6908, 0.5175], ["O", "1a", 0.8219, 0.2909, 0.1147], ["O", "1a", 0.8874, 0.1764, 0.6919]], "relaxed_in": "r²SCAN+U (U = 2.3 eV on Co and 1 eV on V)", "starting_structure": "a measured one from the Crystallography Open Database"}, "ground_state": {"method": "r²SCAN+U", "program": "dft", "energy_above_hull_meV_per_atom": 57, "magnetic_order": "antiferromagnetic", "kind_of_order_is_decided_in_this_method": false}, "notes_on_the_results": {"notes": ["The conductivity isn't settled, since the fitted force constants miss the cubic forces by 26.4%, where the limit is 25%. That is a failure of the fit, which in a magnet or a metal can come of the electrons changing their state as the atoms move.", "The solution itself came to 2.61 W/(m K), as a mean over directions. That and the figures below may be far off, and count as no values. The force constants were fitted to the forces in 140 randomly displaced supercells, with Born charges found by perturbation theory with PBEsol+U, on the crystal as relaxed in that, with a U of 3.32 eV on Co and 2.4 eV on V.", "By direction, the solution came to 2.59 W/(m K) along a, 2.63 along b and 2.56 along c.", "The heat capacity is 3.22 MJ/(m³ K). In displacements as large as classical thermal motion's, the cubic forces are 16% of the harmonic ones. The strongest bonds set that figure, which says little of a loosely held atom. Over all the modes, most of which carry little heat, the phonons' widths are on average 4.3% of their frequencies. Four-phonon collisions make 17% of the scattering of those that carry the heat.", "Half of the heat is carried by phonons below 120 cm⁻¹, and nine tenths below 337, in a spectrum that reaches 761. Half is carried by free paths of over 3.4 nm, in modes that hold 1.5% of the heat capacity. Half is carried by phonons that are faster than 2.6 km/s, and half by those that live longer than 1.3 ps. These medians follow whichever modes still carry the heat, so more scattering can raise them.", "By frequency, in steps of 50 cm⁻¹ from zero, the shares of the heat are 24, 16, 22, 9, 8, 8, 5 and 4%, with 4% above 400. By branch, counted from the lowest at each wavevector, the first 6 carry 16, 15, 5, 9, 5 and 11%, and the other 54 together 39%.", "These are the 8 modes with the largest shares of the heat on this mesh of 343 wavevectors, each with its number of equivalent wavevectors, its frequency, speed and lifetime, and their joint share: branch 1 at q = (0, 1/7, 0), ×2, 37 cm⁻¹, 4.0 km/s, 17 ps, 4.0%; branch 1 at q = (1/7, 0, 0), ×2, 39 cm⁻¹, 4.3 km/s, 9.7 ps, 2.5%; branch 1 at q = (1/7, −1/7, 0), ×2, 39 cm⁻¹, 3.7 km/s, 13 ps, 2.5%; branch 2 at q = (0, 1/7, −1/7), ×2, 42 cm⁻¹, 4.2 km/s, 8.2 ps, 2.0%; branch 1 at q = (0, 0, 1/7), ×2, 36 cm⁻¹, 3.4 km/s, 12 ps, 2.0%; branch 2 at q = (0, 0, 1/7), ×2, 41 cm⁻¹, 4.3 km/s, 7.4 ps, 1.9%; branch 4 at q = (0, 1/7, 0), ×2, 74 cm⁻¹, 6.3 km/s, 2.9 ps, 1.6%; branch 2 at q = (0, 1/7, 0), ×2, 42 cm⁻¹, 3.8 km/s, 8.0 ps, 1.6%. The modes nearest Γ also stand for the longer waves that the mesh misses, so their shares, and those of the lowest frequencies, depend on the mesh. The four-phonon rates are sampled at random, so the lifetime and share of a mode that is scattered mostly that way can be far off.", "It would be 20% higher without four-phonon scattering, the same with one isotope of each element, and the same by relaxation times, which treat every collision as resisting the flow. Tunnelling between modes gives 41% of it, or 1.1 W/(m K), which is left out of the shares of the heat above. Our own correction for the longest sound waves, which phono3py's mesh samples poorly, gives 8% of the conductivity. In grains of 100 nm, whose walls scatter every phonon, it is 2.43 W/(m K), or 93% as much. That includes 1.1 W/(m K) of tunnelling, which was calculated again with the walls' scattering added to the modes' widths. Of the heat in those grains, tunnelling aside, half is carried below 128 cm⁻¹ and nine tenths below 347, and the lowest three branches carry 30%. Tunnelling isn't calculated again for the mean values without four-phonon scattering and with one isotope of each element, but is held at 1.1 W/(m K).", "By the fitted force constants, the lowest optical mode at Γ is 48 cm⁻¹, with 84% of its kinetic energy on Co (80% on Co3); and the lowest mode of the waves that double the cell, at q = (0, 0, 1/2), is 54 cm⁻¹, with 90% of its kinetic energy on Co (89% on Co3). A mode can be low because its atoms are heavy, so these shares needn't show which atom is held most loosely.", "At 300 K its phonons are strongly damped. Heat then also shifts their frequencies, which is left out, and can change the value by a third or more.", "A separate calculation of its harmonic spectrum, by frozen waves, found no imaginary mode at its own wavevectors.", "The remaining notes are on the crystal's structure and ground state.", "The crystal's relaxation began in space group Im-3 with 20 atoms in the primitive cell, and didn't keep that symmetry.", "The magnetic order is undecided, since the lowest states are too close to rank with confidence.", "The pattern of the opposed spins is in doubt, since the order that was lowest in rougher runs seems to lack a change of structure by which the ground state gained. The gap depends on the order: in r²SCAN+U and on the same k-points, another state, with a net moment of 7.0 μB per formula unit, has a gap that is 0.25 eV narrower."]}, "run_times": {"this_property": ["Drawing of randomly displaced supercells: 10 s on 4 vCPUs (AMD EPYC).", "r²SCAN+U single point, 146 runs (spin-polarised): from 2.5 min (120 atoms, 6 k-points) to 42 min (200 atoms, 2×2×2 k-mesh) on 16 vCPUs, summing to 23 h.", "PBEsol+U single point, 3 runs (40 atoms, spin-polarised): from 47 s (24 k-points) to 4.3 min (144 k-points) on 16 vCPUs (AMD EPYC), summing to 6.4 min.", "PBEsol+U search for the lowest filling of the orbitals (40 atoms, 8 k-points, spin-polarised, light settings): 6.5 min on 16 vCPUs (AMD EPYC).", "PBEsol+U relaxation, 2 runs (40 atoms, spin-polarised): 3.6 min (100 k-points, 2 steps) and 5.5 min (48 k-points, 10 steps) on 16 vCPUs (AMD EPYC).", "PBEsol+U single point with band energies, 2 runs (40 atoms, 100 k-points, spin-polarised): 2.0 min (bands at 30 k-points) and 5.2 min (bands at 193 k-points) on 16 vCPUs (AMD EPYC).", "PBEsol+U DFPT permittivity and Born charges with their ground state (40 atoms, 60 k-points, 144-point k-mesh for the field's response in a reduced basis, spin-polarised): 22 min on 32 vCPUs (AMD EPYC).", "phono3py and FourPhonon, phonon Boltzmann transport with three-phonon scattering and randomly sampled four-phonon processes, after a fit of force constants to given forces (20 atoms, 343 three-phonon q-points): 55 min on 16 vCPUs (Intel Xeon).", "Together these used 396 vCPU-hours."]}}